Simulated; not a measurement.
{"subject": "Segregation of Sn to the coincidence interface of Mo(110) with Ta-terminated WC-type TaN(0001)", "series": ["Guests at the coincidence interface of Mo(110) with Ta-terminated WC-type TaN(0001), in which the guest changes", "Sn at the interfaces of Mo (bcc), in which the other material or the faces that meet changes"], "method": "Plane-wave PAW r²SCAN, at a cutoff of 510 eV, with no spin–orbit coupling, zero-point energy or entropy. The periodic cell has 188 sites and one guest for every 1.05 nm² of the interface, 7.7 Å from its images. Its size is fixed, and its second interface, whose atoms are held, is 13.5 Å away across the Mo. The learned potential PET-MAD proposed forms at the interface from 45 starts. r²SCAN relaxed 7 of those forms, mostly the likeliest to be lowest. The perfect crystal, in a cell of 128 sites, was searched likewise. The starts had the guest both on sites and in holes, and an atom that it replaces goes to the perfect crystal. A guest beside a vacancy wasn't tried, and a large one may lie lower there. Nor was it tried on the sites of the TaN or inside that, where it may lie lower. Relaxations ran to 0.015 eV/Å, looser than the program's default, on 3 k-points with a Gaussian smearing of 0.25 eV. Each energy is a single point on 23 k-points, at a smearing of 0.15 eV, with a search for lower electronic states, extrapolated to no smearing. In those the program solves a few k-points and interpolates to the rest, which isn't its default, and the search's trials take a coarser mesh. The other cells' meshes are about as dense. The other methods are such single points on r²SCAN's lowest structures, scaled to their own volume of Mo: PBEsol (480 eV, lengths × 0.9932) and RPBE (480 eV, lengths × 1.008). Neighbours are an element's atoms up to 1.25 times as far as its nearest. A segregation energy is a form's energy less that of the guest's lowest form in the perfect crystal, so a negative one means that the interface binds it. Whether the guest would dissolve or precipitate isn't tested.", "known_errors": "In our tests on 6 cases at interfaces, twice the area moved the lowest segregation energy by 0.04 eV on average (8% of the mean size, and at most 0.11 eV), and the change in the work of separation by 0.07 eV on average (8% of the mean size, and at most 0.18 eV). Harder searches on other potentials found a form over 0.05 eV lower, in the bulk or at the interface, in none of 20 random cases, and on the faces in 4 of 20. None of those tests had a compound wire or SiO2. ", "lab_check": "Too few measurements could be compared to pass or fail our segregation energies at interfaces. Against the only one, a loosely measured enthalpy at Al's interface with Al₂O₃, r²SCAN bound the guest too weakly, by 57% of the measured size.", "clean_interface": {"method": "r²SCAN", "surface_cells_of_wire_and_partner": [15, 14], "angle_between_their_shortest_lattice_vectors_deg": 0.4, "wire_strain_percent": 0, "partner_principal_strains_percent": [1.4, -0.7], "wire_thickness_A": 13.5, "partner_thickness_A": 11.0, "wire_atoms_in_a_full_layer": 15, "wire_atoms_added_at_the_interface": 0, "wires_outer_layers": [{"atoms": 15, "spacing_from_the_partners_first_layer_A": 2.37}], "pairs_across_the_interface": {"Mo-N": {"shortest_A": 3.87}, "Mo-Ta": {"shortest_A": 2.72, "within_3.89_A": {"pairs_per_nm2": 53.2, "mean_A": 3.09}}}, "work_of_separation_J_m2": 5.8, "work_of_parting_one_layer_within_the_wire_J_m2": 6.04, "found_by": "learned potentials' searches over translations and the number of the wire's atoms, with the lowest forms relaxed in r²SCAN. The orientation and termination were chosen, and the interface was kept sharp."}, "in_the_perfect_crystal": [{"form": "in place of Mo", "r²SCAN": {"site_without_the_guest": {"neighbours": "14 Mo at a mean 2.91 Å", "Voronoi_volume_A3": 15.6}, "guest_to_neighbours_A": {"Mo": [2.8, 2.8, 2.8, 2.8, 2.8, 2.8, 2.8, 2.8, 3.14, 3.14, 3.14, 3.14, 3.14, 3.14]}, "guest_Voronoi_volume_A3": 16.5, "largest_move_of_the_host_A": 0.07, "guest_Bader_charge_e": -0.22}}], "at_the_interface": [{"form": "in place of Mo, 1.2 Å from the plane", "such_places_per_nm2": 0.95, "r²SCAN": {"site_without_the_guest": {"neighbours": "10 Mo at a mean 2.90 Å and 3 Ta at a mean 2.98 Å", "Voronoi_volume_A3": 16.3}, "guest_to_neighbours_A": {"Mo": [2.77, 2.77, 2.77, 2.77, 2.85, 2.85, 3.13, 3.14, 3.14, 3.25], "Ta": [2.79, 3.0, 3.09]}, "guest_Voronoi_volume_A3": 17.1, "largest_move_of_the_host_A": 0.12, "guest_Bader_charge_e": -0.34, "segregation_energy_eV": -0.46}}, {"form": "in place of Mo, 1.2 Å from the plane", "such_places_per_nm2": 0.95, "r²SCAN": {"site_without_the_guest": {"neighbours": "10 Mo at a mean 2.89 Å and 3 Ta at a mean 2.96 Å", "Voronoi_volume_A3": 16.2}, "guest_to_neighbours_A": {"Mo": [2.77, 2.77, 2.77, 2.78, 2.84, 2.85, 3.11, 3.13, 3.14, 3.24], "Ta": [2.79, 3.03, 3.06]}, "guest_Voronoi_volume_A3": 17.1, "largest_move_of_the_host_A": 0.12, "guest_Bader_charge_e": -0.35, "segregation_energy_eV": -0.42}}, {"form": "in place of Mo, 1.2 Å from the plane", "such_places_per_nm2": 0.95, "r²SCAN": {"site_without_the_guest": {"neighbours": "10 Mo at a mean 2.91 Å and 3 Ta at a mean 2.99 Å", "Voronoi_volume_A3": 16.5}, "guest_to_neighbours_A": {"Mo": [2.77, 2.78, 2.78, 2.78, 2.84, 2.86, 3.14, 3.15, 3.16, 3.24], "Ta": [2.8, 2.95, 3.17]}, "guest_Voronoi_volume_A3": 17.2, "largest_move_of_the_host_A": 0.19, "guest_Bader_charge_e": -0.34, "segregation_energy_eV": -0.4}}, {"form": "in place of Mo, 1.2 Å from the plane", "such_places_per_nm2": 0.95, "r²SCAN": {"site_without_the_guest": {"neighbours": "10 Mo at a mean 2.89 Å and 3 Ta at a mean 2.99 Å", "Voronoi_volume_A3": 16.3}, "guest_to_neighbours_A": {"Mo": [2.77, 2.78, 2.79, 2.79, 2.82, 2.86, 3.13, 3.13, 3.17, 3.2], "Ta": [2.8, 2.97, 3.1]}, "guest_Voronoi_volume_A3": 17.2, "largest_move_of_the_host_A": 0.15, "guest_Bader_charge_e": -0.38, "segregation_energy_eV": -0.4}}, {"form": "in place of Mo, 1.2 Å from the plane", "such_places_per_nm2": 0.95, "r²SCAN": {"site_without_the_guest": {"neighbours": "10 Mo at a mean 2.91 Å and 3 Ta at a mean 3.00 Å", "Voronoi_volume_A3": 16.5}, "guest_to_neighbours_A": {"Mo": [2.78, 2.79, 2.8, 2.8, 2.82, 2.86, 3.13, 3.15, 3.18, 3.2], "Ta": [2.81, 2.91, 3.2]}, "guest_Voronoi_volume_A3": 17.3, "largest_move_of_the_host_A": 0.19, "guest_Bader_charge_e": -0.37, "segregation_energy_eV": -0.33}}, {"form": "in place of Mo, 1.2 Å from the plane (the roomiest site)", "such_places_per_nm2": 0.95, "r²SCAN": {"site_without_the_guest": {"neighbours": "10 Mo at a mean 2.92 Å and 4 Ta at a mean 3.14 Å", "Voronoi_volume_A3": 16.6}, "guest_to_neighbours_A": {"Mo": [2.79, 2.8, 2.8, 2.81, 2.82, 2.85, 3.15, 3.16, 3.19, 3.2], "Ta": [2.81, 2.88, 3.32]}, "guest_Voronoi_volume_A3": 17.4, "largest_move_of_the_host_A": 0.2, "guest_Bader_charge_e": -0.34, "segregation_energy_eV": -0.28}}, {"form": "in place of Mo, 3.4 Å from the plane (the tightest site)", "such_places_per_nm2": 0.95, "r²SCAN": {"site_without_the_guest": {"neighbours": "14 Mo at a mean 2.91 Å", "Voronoi_volume_A3": 15.6}, "guest_to_neighbours_A": {"Mo": [2.76, 2.79, 2.8, 2.8, 2.8, 2.82, 2.82, 2.82, 3.11, 3.11, 3.15, 3.15, 3.16, 3.16]}, "guest_Voronoi_volume_A3": 16.5, "largest_move_of_the_host_A": 0.09, "guest_Bader_charge_e": -0.22, "segregation_energy_eV": 0.08}}], "lowest_form": {"segregation_energy_eV": {"r²SCAN": -0.46, "PBEsol": -0.42, "RPBE": -0.4}, "agreement": "The methods agree on the sign. In r²SCAN, PBEsol and RPBE the interface binds the guest. They span 0.06 eV, or 13% of the largest."}, "cohesion": {"method": "The cell is parted between its two materials by 13 Å of vacuum, with a dipole correction, and relaxed. The change in the work of separation is the guest's energy on the faces less that in its lowest form at the interface (Rice and Wang's measure), so a positive one strengthens it and a negative one embrittles it. This is ideal brittle parting, with no plasticity, and it matters only as far as the guest gathers there. r²SCAN relaxed 4 of the potential's forms on the faces. The two materials stay joined at the cell's second interface.", "lab_check": "This sort missed its lab check, of the sign of a guest's effect on adhesion. With the guest in the lowest form that counted on either face, r²SCAN (in some cases r²SCAN+rVV10) had the right sign in 12 of 13 cases where it lowers a measured adhesion, and in 6 of 11 where it raises one (3 of 11 before we found values on oxides' faces unsound, and stopped counting them). With the guest kept on the wire's face those were 9 of 13 and 9 of 11. Most of the measurements are loose, and a bare face can be far more reactive than a real one.", "doubts": ["Some of these results are doubtful; see the notes after them."], "with_the_guest_on_the_face_of_the_wire": {"form": "in place of Mo, 0.5 Å beyond the outermost plane of the face of Mo", "r²SCAN": {"site_without_the_guest": {"neighbours": "10 Mo at a mean 2.87 Å"}, "guest_off_that_site_A": 0.51, "guest_to_neighbours_A": {"Mo": [2.88, 2.88, 2.88, 2.88, 3.09, 3.09, 3.13, 3.13, 3.44, 3.44]}, "largest_move_of_the_host_A": 0.12, "guest_Bader_charge_e": -0.31, "change_in_work_function_eV": 0.01, "segregation_energy_eV": -2.44}, "change_in_work_of_separation_eV_per_guest": {"r²SCAN": -1.99, "PBEsol": -1.98, "RPBE": -1.96}, "at_this_coverage": {"r²SCAN": {"J_m2": -0.3, "percent_of_the_clean_work": -5.2}}, "agreement": "The methods agree on the sign. In r²SCAN, PBEsol and RPBE it lowers the work of separation of the interface. They span 0.03 eV, or 2% of the largest."}, "with_the_guest_on_the_face_of_the_other_material": {"form": "added, 2.4 Å beyond the outermost plane of the face of TaN", "r²SCAN": {"guest_to_neighbours_A": {"Ta": [2.91, 2.92, 2.94]}, "largest_move_of_the_host_A": 0.04, "guest_Bader_charge_e": -0.22, "change_in_work_function_eV": -0.09, "segregation_energy_eV": -1.85}, "change_in_work_of_separation_eV_per_guest": {"r²SCAN": -1.4, "PBEsol": -1.19, "RPBE": -1.54}, "at_this_coverage": {"r²SCAN": {"J_m2": -0.21, "percent_of_the_clean_work": -3.7}}, "agreement": "The methods agree on the sign. In r²SCAN, PBEsol and RPBE it lowers the work of this parting, which isn't the easiest. They span 0.35 eV, or 23% of the largest."}, "notes_on_the_results": {"doubts": ["In r²SCAN, on the faces, the cell without the guest is magnetic, which may be an artefact."]}}, "structure": {"about": "The lowest form at the interface, relaxed in r²SCAN, in Å, from the guest outwards. The interface is normal to z.", "cell": [[0.0, 7.718, 0.0], [-13.643, 0.0, 0.0], [-0.869, -1.413, 24.556]], "atoms": "Sn 0.00 0.00 0.00; Mo 0.91 1.26 -2.29; Mo 0.90 -2.62 -0.03; Mo 2.77 -0.03 0.01; Mo -0.98 2.60 -0.03; Ta -1.39 -0.26 2.41; Mo -2.84 -0.11 0.00; Mo -0.97 -1.39 -2.29; Ta 1.61 -0.94 2.35; Ta 0.62 1.86 2.39; Mo 1.77 2.58 0.01; Mo 1.78 -1.34 -2.20; Mo -1.85 1.18 -2.25; Mo -1.86 -2.66 -0.01; Ta -0.38 -3.09 2.40; N -0.05 -1.39 3.84; Ta -2.33 2.56 2.40; N -1.03 1.42 3.85; N 1.92 0.81 3.83; Mo -0.04 3.79 -2.24; Mo 3.63 1.21 -2.21; Mo -3.70 2.44 -0.05; Mo 3.60 -2.63 0.04; Mo -0.03 -0.09 -4.47; Ta 3.55 1.34 2.37; Mo -3.69 -1.41 -2.26; Ta -3.32 -2.34 2.40; Ta -4.29 0.47 2.39; N -2.98 -0.72 3.87; Ta 2.58 -3.67 2.37; Mo 2.72 3.78 -2.21; Mo 4.53 2.49 0.05; N 2.89 -1.93 3.83; Mo -0.95 2.48 -4.47; Mo -2.78 3.75 -2.28; Mo 2.71 -0.09 -4.45; Mo 4.53 -1.39 -2.20; Mo -4.59 1.17 -2.25; Mo -2.78 -0.10 -4.47; Mo 0.88 -2.67 -4.46; Ta 4.52 -1.37 2.38; N 0.93 3.56 3.83; Mo -4.61 -2.77 -0.06; Mo 1.80 2.49 -4.46; Mo 5.44 -0.14 0.04; Ta -1.35 -0.23 5.28; Mo -5.50 -0.21 -0.02; Mo -1.86 -2.67 -4.47; Ta 1.58 -0.81 5.26; N -2.01 -3.51 3.86; Ta 0.60 1.95 5.27; N -3.96 2.05 3.87; Ta -0.37 -3.00 5.27; N 4.84 0.32 3.85; N 3.87 3.05 3.85; Mo -3.68 2.47 -4.46; Mo 3.59 -2.66 -4.43; Ta -2.32 2.55 5.28; Ta 3.53 1.41 5.27; Ta -5.25 3.24 2.38; Ta -3.30 -2.40 5.28; Ta -4.27 0.37 5.28; Mo 4.51 2.48 -4.45; Mo 6.33 1.17 -2.21; Mo -6.40 2.36 0.01; Mo 0.88 1.19 -6.68; N -0.04 -1.34 6.71; Ta 2.55 -3.56 5.27; Mo -0.95 -1.39 -6.68; Ta -6.23 -1.74 2.37; N -4.93 -2.90 3.86; Mo 6.35 -2.75 0.03; Mo -6.41 -1.40 -2.22; Ta 6.45 0.97 2.38; N -1.02 1.43 6.71; Mo -4.60 -2.68 -4.47; Mo 5.42 3.76 -2.20; Mo 5.42 -0.10 -4.45; Ta 5.48 3.67 2.38; Mo -5.51 3.73 -2.24; N 1.90 0.85 6.71; Mo -1.87 1.19 -6.68; N -5.89 -0.15 3.86; Mo 1.79 -1.38 -6.68; Ta 4.50 -1.33 5.27; Mo -5.51 -0.10 -4.47; N 5.81 -2.40 3.86; N -2.97 -0.74 6.72; N 2.88 -1.90 6.71; Mo -0.03 3.76 -6.67; Mo 3.61 1.20 -6.69; Mo -3.69 -1.40 -6.69; N -2.00 -3.51 6.71; N 0.93 -4.11 6.71; N -3.95 2.02 6.72; Ta -5.25 3.13 5.28; Mo 2.70 3.77 -6.69; Mo -2.78 3.75 -6.69; Mo 6.32 -2.68 -4.45; Mo -6.41 2.47 -4.46; Mo 4.51 -1.38 -6.70; Mo -4.60 1.17 -6.70; Ta -1.35 -0.22 8.16; N 4.83 0.32 6.72; N -6.86 2.58 3.86; N 3.85 3.07 6.71; Ta 1.58 -0.81 8.16; Ta -6.22 -1.84 5.27; Ta 6.45 0.91 5.27; Ta 0.60 1.96 8.16; Ta 5.48 -4.07 5.27; Ta -0.37 -2.99 8.16; N -4.92 -2.94 6.72; Ta -2.32 2.56 8.15; Mo -0.04 -0.10 -8.87; N -5.89 -0.19 6.72; Ta 3.53 1.40 8.16; Ta -3.30 -2.39 8.15; N 5.80 -2.42 6.72; Ta -4.27 0.37 8.16; Mo -0.95 2.46 -8.87; Ta 2.55 -3.57 8.16; Mo 6.32 1.19 -6.71; Mo 2.70 -0.08 -8.92; Mo 0.87 -2.66 -8.89; Mo -2.77 -0.13 -8.90; Mo -6.42 -1.39 -6.71; Mo 5.41 3.76 -6.70; Mo 1.78 2.49 -8.90; Ta 4.50 -1.34 8.16; Mo -5.51 3.75 -6.70; Mo -1.85 -2.70 -8.88; N -0.05 -1.35 9.59; N -1.03 1.44 9.57; N 1.91 0.81 9.60; N -6.87 2.56 6.72; Mo -3.69 2.44 -8.90; Mo 3.61 -2.65 -8.92; N -2.98 -0.71 9.56; Ta -5.25 3.13 8.16; N 2.89 -1.94 9.59; Mo 4.51 2.49 -8.94; N -2.01 -3.49 9.57; Mo -4.60 -2.70 -8.92; Ta -6.22 -1.84 8.16; Ta 6.45 0.90 8.16; Mo 5.42 -0.09 -8.95; N 0.93 -4.14 9.60; Mo -5.51 -0.12 -8.93; N -3.95 2.06 9.56; Ta 5.48 -4.08 8.16; N 4.84 0.31 9.58; N 3.87 3.04 9.59; Ta -1.35 -0.21 11.03; N -4.92 -2.90 9.57; Mo 0.87 1.20 -11.11; Ta 1.60 -0.93 11.06; Ta 0.61 1.86 11.04; N -5.89 -0.16 9.57; Mo -0.97 -1.42 -11.13; Mo -6.41 2.46 -8.95; Mo 6.32 -2.68 -8.95; Mo -1.88 1.13 -11.09; Mo 1.79 -1.32 -11.09; Ta -0.37 -3.04 11.04; N 5.81 -2.42 9.57; Ta -2.33 2.61 11.03; Ta 3.56 1.31 11.06; Mo -0.05 3.74 -11.13; Ta -3.30 -2.30 11.04; Mo 3.59 1.29 -11.15; Mo -3.68 -1.50 -11.10; Ta -4.28 0.48 11.05; Ta 2.58 -3.68 11.06; Mo -2.79 3.67 -11.08; Ta 4.53 -1.40 11.05; N -6.86 2.57 9.57; Mo 2.69 3.86 -11.12; Mo -4.58 1.07 -11.14; Mo 4.50 -1.30 -11.17; Ta -6.22 -1.77 11.05; Mo 6.33 1.18 -11.19; Mo -6.39 -1.44 -11.18; Mo -5.48 3.66 -11.17; Mo 5.42 3.80 -11.18; Ta 5.49 -4.09 11.05; Ta -5.25 -4.49 11.05; Ta -7.19 0.93 11.05"}, "run_times": ["relaxations with the learned potential PET-MAD, which propose the guest's sites, 3 runs (128 to 188 atoms): 94 to 182 s each on 16 vCPUs (AMD EPYC, Intel Xeon).", "r²SCAN relaxation, 4 runs (128 to 129 atoms): 151 to 1,026 s each on 8 vCPUs (AMD EPYC, Intel Xeon).", "r²SCAN single point, with a search for lower electronic states, in the DFT code, 2 runs (128 to 188 atoms): 35 to 348 s each on one H200.", "r²SCAN single point, with a search for lower electronic states, in the DFT code, 9 runs (128 to 188 atoms): 487 to 2,333 s each on 16 vCPUs (AMD EPYC, Intel Xeon, Intel Xeon 6975P-C).", "PBEsol stresses of the perfect crystal, for its lattice, in the DFT code (1 atoms): 5 s on 16 vCPUs (AMD EPYC).", "PBEsol single point, with a search for lower electronic states, in the DFT code, 4 runs (128 to 189 atoms): 28 to 60 s each on one H100.", "PBEsol single point, with a search for lower electronic states, in the DFT code (128 atoms): 269 s on 16 vCPUs (AMD EPYC).", "RPBE stresses of the perfect crystal, for its lattice, in the DFT code (1 atoms): 4 s on 16 vCPUs (AMD EPYC).", "RPBE single point, with a search for lower electronic states, in the DFT code, 4 runs (128 to 189 atoms): 21 to 73 s each on one H100.", "RPBE single point, with a search for lower electronic states, in the DFT code (128 atoms): 164 s on 16 vCPUs (AMD EPYC).", "r²SCAN relaxation, 10 runs (188 atoms): 260 to 840 s each on 16 vCPUs (AMD EPYC, Intel Xeon).", "PBEsol single point, with a search for lower electronic states, in the DFT code, 2 runs (188 atoms): 36 to 40 s each on one H200.", "RPBE single point, with a search for lower electronic states, in the DFT code, 2 runs (188 atoms): 43 to 45 s each on one H200.", "r²SCAN relaxation, 5 runs (188 to 189 atoms): 22 to 39 s each on one H100.", "r²SCAN single point, with a search for lower electronic states, in the DFT code, 2 runs (188 to 189 atoms): 122 to 201 s each on one H100."]}